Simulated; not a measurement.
{"formula": "Sr(NO3)2", "space_group": "Pa-3", "property": "point defect", "of": {"defect": "Na on Sr's site"}, "method": {"name": "HSE06 supercell at one k-point, with the atoms held where r²SCAN left them after a search in PBEsol, and corrected for its size", "program": "VASP 6.6.1, with our DFT code for the band gap and the permittivities, and pydefect 0.10.1 for the correction", "known_error": "Only two deep acceptors' levels were checked, which were 0.06 and 0.13 eV deeper than measured; it binds localised holes less deeply than our study in r²SCAN, by up to 2 eV in the widest gaps."}, "notes": ["The remaining notes are on the crystal's structure and ground state.", "The gap in r²SCAN is typically 20 to 30% too narrow, by our tests."], "caution": "Some of these results are doubtful; see the notes after them.", "values": {"stable_charges": null, "transition_levels": null}, "structure": {"cell": {"a": 7.767}, "sites": [["Sr", "4a", 0, 0, 0], ["N", "8c", 0.3412, 0.3412, 0.3412], ["O", "24d", 0.0273, 0.7296, 0.7806]], "relaxed_in": "r²SCAN", "starting_structure": "a measured one from the Crystallography Open Database"}, "ground_state": {"method": "r²SCAN", "program": "our DFT code", "energy_above_hull_meV_per_atom": 0, "magnetic_order": "none"}, "notes_on_the_results": {"notes": ["Charges from +3 to −1 were calculated, in a supercell of 72 atoms whose images lie 11.0 Å apart. There, at one mean-value k-point, away from Γ, VASP relaxed 15 defect structures with PBEsol, and then, with r²SCAN, the best at each charge that the defect held. A relaxation stops, often at its first step in the second functional, once it is predicted to gain under 4 meV more in the first or 8 meV in the second, and that gain is counted. One that runs out of steps may have up to 50 meV left. The size correction (after Kumagai and Oba) uses a static permittivity of 5.6.", "VASP then ran HSE06 on two of the defect's structures and on the perfect cell, with the atoms held. Those are the states that were stable in r²SCAN or might become so, and the hybrid hasn't tested any other charge. The valence-band top is the perfect cell's highest level, moved by r²SCAN's step from its k-point to the true top, and the gap of 5.9 eV is HSE06's by our DFT code.", "Its levels in HSE06 aren't settled, since not every run finished soundly.", "Counting from the valence-band top, the study from r²SCAN's energies, in the same gap, has (0/−1) at 2.24 eV. That study's energy at a charge of 0 isn't plain r²SCAN's, whose self-interaction tends to spread a carrier. The trapped hole's energy is taken from its orbital, as calculated in the same structure without that carrier.", "These further numbers aren't settled. HSE06 has only a state at a charge of −1, and so no level."]}, "run_times": {"this_property": ["Our DFT code, r²SCAN single point (36 atoms, 3×3×3 k-mesh): 7 s on 4 vCPUs (Intel Xeon 6975P-C).", "Our DFT code, HSE06 single point (36 atoms, 3×3×3 k-mesh): 44 s on 16 vCPUs (AMD EPYC).", "Our DFT code, HSE06 single point with band energies (36 atoms, 3×3×3 k-mesh, bands at 1 k-point): 76 s on 16 vCPUs (AMD EPYC).", "Our DFT code, r²SCAN single point with band energies (36 atoms, 54 k-points, bands at 4 k-points): 16 s on 4 vCPUs (AMD EPYC).", "Our DFT code, r²SCAN DFPT Γ-point phonons, permittivity and Born charges with their ground state (36 atoms, 3×3×3 k-mesh, further k-points of its own for the field's response): 47 s on 16 vCPUs (AMD EPYC).", "pydefect, finite-size charge corrections, 24 runs: 2 to 4 s each on 4 vCPUs, summing to 72 s.", "Its runs, timed or not, include those on the perfect crystal, and the semilocal search for the defect's structures."]}}